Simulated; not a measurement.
{"formula": "Ti6IrGa", "space_group": "Pm-3", "property": "magnetic ground state among collinear orders", "method": {"name": "r²SCAN", "program": "dft", "known_error": "On metals with no moment on V to Ni or in an f shell in our tests, it told rightly whether a magnet has a net moment or is an antiferromagnet in 4 of 7, gave moments to 7 of 18 that have no magnetic order, and made weak magnets' moments several times too large. Its competing phases and elements may have used any of our builds. Put on one zero, their energies agreed within 0.13 meV per atom in nine of ten, but about one magnetic run in fifty ended in another state."}, "notes": ["The moments are spins alone, and a site's is that within a sphere whose radius is about 0.4 of its atom's shortest bond.", "The values with spin–orbit coupling rest on a further run, with no atom moved and the spins started along c. All the others leave it out.", "r²SCAN can give a metal moments that are too large, or that the real one lacks, and can choose the wrong order."], "caution": "Some of these results are doubtful; see the notes after them.", "values": {"magnetic_order": "ferromagnetic", "kind_of_order_is_decided_in_this_method": false, "net_moment_μB_per_formula_unit": 3.66, "magnetisation_T": 0.33, "site_moments_μB": {"Ti": 0.44, "Ir": -0.09, "Ga": -0.04}, "spin_polarisation_at_fermi_level_percent": -16, "with_spin_orbit": {"sizes_of_spin_moments_μB": {"Ti": 0.46}, "net_spin_moment_μB_per_formula_unit": 3.79}, "without_it_on_the_same_k_points": {"sizes_of_spin_moments_μB": {"Ti": 0.46}, "net_spin_moment_μB_per_formula_unit": 3.81}, "list_of_orders": [{"order": "parallel spins", "energy_meV_per_magnetic_atom": 0}, {"order": "spins opposed in 1/6 of the Ti–Ti pairs at 2.52 Å and 2/3 at 3.08 Å", "energy_meV_per_magnetic_atom": 8.3}, {"order": "spins opposed in half of the Ti–Ti pairs at 2.52 Å and half at 3.08 Å", "energy_meV_per_magnetic_atom": 9.6}, {"order": "spins opposed in none of the Ti–Ti pairs at 2.52 Å and 2/3 at 3.08 Å", "energy_meV_per_magnetic_atom": 10.1}]}, "structure": {"cell": {"a": 5.035}, "sites": [["Ti", "6f", 0.2493, 0, 0.5], ["Ir", "1a", 0, 0, 0], ["Ga", "1b", 0.5, 0.5, 0.5]], "relaxed_in": "r²SCAN", "starting_structure": "a calculated one from the Open Quantum Materials Database"}, "ground_state": {"method": "r²SCAN", "program": "dft", "energy_above_hull_meV_per_atom": 9}, "notes_on_the_results": {"notes": ["By their coarse meshes of k-points, the list's energies can be several meV off.", "The polarisation is averaged over about 0.1 eV, and is negative since it favours the minority spin.", "The magnetic order is undecided, since the lowest states are too close to rank with confidence. One of them has a net moment of 3.0 μB per formula unit, and the values are for another.", "This is the lowest state found from ten collinear starts. The list's distances and energies, per Ti, are from rougher runs with fewer k-points, on the structure relaxed from parallel spins. The list leaves out further states, from +11.9 up."]}}